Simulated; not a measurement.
{"step": "BH2Cl* → BHCl* + H*", "face": "Rh(111)", "about": "Part of a network of reactions for the thermal atomic layer deposition of Rh on itself. The slab was cut from the crystal at rev-vdW-DF2's lattice (a = 3.811 Å), and is 6.6 Å thick, with its lowest 50% of atoms held. In rev-vdW-DF2's tests of this slab with Cl, CO and an adatom, a finer k-mesh than the energies' moved an energy of adsorption by up to 0.01 eV (0.6%), a wider cell (where the site was the same) by 0.04 eV (2.1%), and more held layers by 0.06 eV (3.0%), where the percentages are of those energies' mean size. The clean slab has no moment in rev-vdW-DF2, but r²SCAN+rVV10 has a magnetic state that is 3 meV an atom lower, which isn't used.", "method": "Plane-wave PAW DFT in our DFT code. rev-vdW-DF2 made the structures and vibrations, from starts that learned potentials proposed, and r²SCAN+rVV10, optB88-vdW and RPBE are single points on those structures. optB88-vdW is close kin to rev-vdW-DF2, so their agreement shows little, and RPBE has no dispersion, so it binds large fragments too weakly. A star marks what is adsorbed. Each fragment is alone in its cell on a clean face, where a film that grows is crowded and rough. Energies are electronic, with no zero-point energy unless they say so. The slab is Rh64, with its lowest 32 atoms held, in a cell of 1.01 nm² by 22.5 Å, with a dipole correction. Its k-mesh is 2×2 shifted for structures and 3×3 shifted for energies, which are extrapolated from a Gaussian smearing of 0.2 eV. Each energy had a search for lower electronic states. rev-vdW-DF2's also tested for a magnet, and the other methods have spin only where it found one. Wavenumbers are with the slab held still, so by the reduced mass the stretch of a bond to one of its atoms is too low, by up to about half where that atom is much the lighter. Reactants and products are each at their lowest found, and apart, from runs that aren't among those timed here. Free molecules and solids were relaxed in rev-vdW-DF2 too, in cells and meshes of their own, and each method has one cutoff for them and the slab. Atoms count as bonded within 1.22 times the sum of their covalent radii plus 0.1 Å, and hollows of different stacking aren't told apart.", "search": "The learned potential PET-MAD began 18 scans and 40 guesses with the bonds half made, and refined the lowest, which it also tried at 24 other places. Another learned potential climbed from 32 copies of the lowest tops. DFT tried 2 of the lowest paths, and a lower one may exist. Moves between sites and conformers are taken to be faster than the step. One calculator jumped between all these structures, which is the likely cause of any warning on its trajectory's energy.", "known_errors": ["Against 15 barriers of small molecules on Ru, Rh, Ir and NiAl, derived from measurements (three are those of functionals that match molecular beams, one of them RPBE), the mean absolute error was 0.41 eV (46% of the mean size) in rev-vdW-DF2, 0.50 (55%) in r²SCAN+rVV10, 0.35 (39%) in optB88-vdW and 0.16 (18%) in RPBE. On average rev-vdW-DF2 put the 7 from the gas 0.56 eV (77%) too low, the 5 splittings on the surface 0.29 eV (31%) too low and the 3 recombinations 0.28 eV (22%) too high. In rev-vdW-DF2, 29 differences between them of over 0.2 eV (0.87 on average) were 58% off, and 86% had the right sign. So rev-vdW-DF2 missed our pass mark (0.2 eV and 25%, with differences under 50% off and 85% right in sign). RPBE met it. Trends between faces are barely tested. No measured case had a halogen, a precursor or a large ligand, or was on Mo or a silicide.", "A random 162 steps were searched again on PET-MAD alone, about three times as hard and from another seed. In rev-vdW-DF2 its top was over 0.1 eV lower (about 14% of a typical barrier) in 24, and that much higher in 11. Only 10 of the lower ones were converged saddles that lead to the products, and those were at most 0.5 eV lower.", "As a test of the program alone, VASP made r²SCAN+rVV10 single points on the same structures for 1099 steps of smaller fragments without spin. Its barriers differed from our DFT code's by a mean 0.004 eV (0.6% of their mean size), and by at most 0.03."], "outcome": "In DFT a rough band between a minimum of the reactants and one of the products showed no saddle above both, so the top is the highest minimum on it.", "top_above_the_reactants_eV": {"rev-vdW-DF2": 0.01, "r²SCAN+rVV10": 0.01, "optB88-vdW": 0.01, "RPBE": -0.01, "range": "0.02 eV, of values near zero (0.00 eV without RPBE)"}, "top_above_the_free_molecule_eV": {"rev-vdW-DF2": -2.27, "r²SCAN+rVV10": -2.68, "optB88-vdW": -2.07, "RPBE": -1.45, "range": "1.23 eV, 58% of their mean size (0.61 eV without RPBE)", "signs": "agree"}, "reaction_energy_eV": {"rev-vdW-DF2": 0.26, "r²SCAN+rVV10": 0.34, "optB88-vdW": 0.19, "RPBE": 0.28, "range": "0.15 eV, 56% of their mean size (0.15 eV without RPBE)", "signs": "agree"}, "rates": {"about": "By transition-state theory, at kT/h over the highest in free energy of the top and the two sides, with no tunnelling, diffusion or count of equivalent paths. Where two fragments meet, a constant is per site, and is to be multiplied by both coverages. The adsorbate's atoms vibrate harmonically on a rigid slab, with imaginary modes and those under 50 cm⁻¹ raised to that, which understates the entropy of what is loosely bound.", "°C": [200, 300, 400], "forward": {"rev-vdW-DF2_zero_point_change_to_the_top_eV": -0.01, "rev-vdW-DF2_prefactor_over_the_top_at_300_°C_per_s": "1.3e+13", "log10_rate_constant_per_s": {"r²SCAN+rVV10": [9.8, 10.5, 11.0], "optB88-vdW": [11.4, 11.8, 12.1], "RPBE": [10.4, 11.0, 11.4], "range_without_RPBE": [1.6, 1.3, 1.1]}}, "backward": "In every method its free energy only falls, so it's at the theory's ceiling of kT/h, about 1e13 per s.", "from_the_gas": {"about": "Of an ideal gas that is trapped at every collision, and then either leaves or takes this step, on 15 sites a nm².", "collisions_per_site_and_s_at_10_Pa": [12000.0, 11000.0, 9700.0], "log10_chance_per_collision": {"rev-vdW-DF2": [0.0, 0.0, 0.0], "r²SCAN+rVV10": [0.0, 0.0, 0.0], "optB88-vdW": [0.0, 0.0, 0.0], "RPBE": [0.0, 0.0, 0.0], "range": [0.0, 0.0, 0.0], "range_without_RPBE": [0.0, 0.0, 0.0]}}}, "in_rev-vdW-DF2": {"apart": {"BH2Cl*": "B to 3 Rh; H to 1 Rh (×2); Cl to 1 Rh", "BHCl*": "B to 2 Rh; Cl to 1 Rh", "H*": "H to 3 Rh"}, "along_the_path": {"before": {"eV_against_the_top_on_the_structures_mesh": 0.0, "parting_B1–H2_Å": 1.42, "bonded": "B to 3 Rh; H to 1 Rh (×2); Cl to 1 Rh"}, "top": {"eV_against_the_top_on_the_structures_mesh": 0.0, "parting_B1–H2_Å": 1.42, "bonded": "B to 3 Rh; H to 1 Rh (×2); Cl to 1 Rh"}, "after": {"eV_against_the_top_on_the_structures_mesh": -0.75, "parting_B1–H2_Å": 3.19, "bonded": "B to 3 Rh; H to 3 Rh (×2)"}}, "at_the_top": {"bonds_to_the_slab_Å": {"B1–Rh(s)": [2.11, 2.11, 2.17], "H2–Rh(s)": [1.69], "H3–Rh(s)": [1.69], "Cl4–Rh(s)": [2.7]}, "own_bonds_Å": {"B1–H2": 1.42, "B1–H3": 1.42, "B1–Cl4": 1.83}, "bader_charge_e": -0.08, "bader_charges_e": {"B1": 0.98, "H2": -0.24, "H3": -0.24, "Cl4": -0.58}, "work_function_eV": {"clean": 5.43, "with_it": 5.29}, "d_band_centre_of_the_bonded_atoms_when_clean_eV": -1.77, "largest_move_of_a_slab_atom_Å": 0.1, "wavenumbers_cm-1": "8 82 178 375 376 523 644 705 982 1058 1700 1719", "structure_Å": "B1 0.00 0.00 1.49; H2 0.11 1.39 1.76; H3 1.26 -0.58 1.76; Cl4 -1.14 -0.65 2.76; Rh(s) -1.44 -0.83 0.08; Rh(s) 1.35 -0.83 0.09; Rh(s) -0.04 1.58 0.09"}}, "notes": ["Past the top further bonds part, to give BCl* + 2 H*, so the path doesn't end at the equation's products, and any backward rate follows only from detailed balance.", "No barrier was sought between the gas and its adsorbed state.", "In rev-vdW-DF2, r²SCAN+rVV10, optB88-vdW, RPBE the top lies below the reactants or the products, so the barrier is only the rise to the higher of those."], "run_times": ["a search for a fragment's poses with the learned potential PET-MAD (68 atoms): 136 s on 16 vCPUs (AMD EPYC).", "a search for a step's saddles with the learned potential PET-MAD (68 atoms): 633 s on 16 vCPUs (Intel Xeon).", "rev-vdW-DF2 search for a saddle and its ends in our DFT code, with the learned potential PET-MAD choosing the steps, 2 runs (68 atoms): 507 to 1,174 s each on 16 vCPUs (AMD EPYC, Intel Xeon).", "rev-vdW-DF2 relaxation of a slab in our DFT code (64 atoms): 27 s on 16 vCPUs (AMD EPYC).", "rev-vdW-DF2 single point on a slab in our DFT code, with a search for lower electronic states, 3 runs (64 to 68 atoms): 21 to 800 s each on 16 vCPUs (AMD EPYC).", "r²SCAN+rVV10 single point on a slab in our DFT code, with a search for lower electronic states, 2 runs (64 to 68 atoms): 103 to 118 s each on 16 vCPUs (AMD EPYC).", "optB88-vdW single point on a slab in our DFT code, with a search for lower electronic states, 2 runs (64 to 68 atoms): 43 to 202 s each on 16 vCPUs (AMD EPYC, Intel Xeon).", "RPBE single point on a slab in our DFT code, with a search for lower electronic states, 2 runs (64 to 68 atoms): 26 to 30 s each on 16 vCPUs (AMD EPYC).", "searches for saddles and their ends with a learned potential, and not DFT (68 atoms): 20 s on one shared H100.", "rev-vdW-DF2 force constants of an adsorbate by finite differences in our DFT code (68 atoms): 319 s on 16 vCPUs (AMD EPYC)."]}